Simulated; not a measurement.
{"material": "amorphous SiO₂/largely crystalline HfO₂ with an oxide layer of 50% Pb and 50% Sr", "family": "dipole layers between amorphous silica and largely crystalline hafnia", "design": {"dopant": "Sr", "codopant": "Pb", "share": 50}, "added_cations_1e14_per_cm2": {"Pb": 3.63, "Sr": 3.63}, "method": "Learned potentials made this structure. NEP89 quenched the two films, and PET-MAD relaxed them, and then, with every mass set to 25 u, melted the middle of the stack at 5000 K, held it at 3200 K for 4.5 ps, cooled it to 1400 K in 9 ps and then to 100 K, and relaxed it. r²SCAN at 500 eV (PAW, Γ point, dipole correction) then relaxed it for up to 12 steps, towards 0.12 eV/Å. Atoms tagged 0 stayed where the potentials put them, and those tagged 2 moved as one body. The undoped stacks' and crystalline oxides' values were calculated beforehand in the DFT code, with the same PAW files. A threshold shift is the vacuum step of a blank, which is the same stack with a layer of HfO₂, less this stack's.", "check_against_measurements": "This method missed its check: for six elements, differences between mean shifts were 0.32 V off, where 0.25 was allowed and predicting no change gives 0.44. That supports a large change's direction, and not its size. The other quantities are unchecked. No measured shift was compared for Pb. Measured with Sr alone, in other stacks: the most negative of five caps of unknown dose (Kirsch et al., Applied Physics Letters, 2008), whose shifts were 0.25 to 0.6 V in size (Sivasubramani et al., VLSI Symposium 2007).", "limits": "There is no silicon channel, gate metal or fixed charge, and the layer was put at the interface by hand. The potentials have no explicit long-range electrostatics. PET-MAD's energies favour large dipoles more than r²SCAN's do, so it probably exaggerates differences between layers. The slab's free faces can set its gap. The melt's height is fixed by an assumed volume for each oxide, which the added thickness mostly repeats.", "note": "This is one small glass. Its step scatters from glass to glass by 0.6 to 1.2 V, depending on the layer, so only the mean of many is a prediction. A state's shares are as the DFT code divides it among the atoms, and another division would give other shares.", "zero_of_the_shifts": "The blank only adds HfO₂ to HfO₂, which should shift nothing, yet its vacuum step lies 0.26 ± 0.05 V from that of the stack with no layer, for an unknown cause. So the zero of these shifts is unsure by about that much, and those from the blank were mostly more negative than the measured ones.", "threshold_shift_of_all_cells_V": {"mean": -1.064, "standard_error": 0.081, "cells": 126, "mean_from_the_stack_with_no_layer": -0.791}, "r2SCAN": {"vacuum_step_hafnia_less_silica_eV": -0.284, "slab_gap_eV": 2.281, "highest_filled_state_shares": {"O": 0.74, "Si": 0.0, "Hf": 0.02, "Pb": 0.21, "Sr": 0.02}, "lowest_empty_state_shares": {"O": 0.35, "Si": 0.01, "Hf": 0.02, "Pb": 0.55, "Sr": 0.06}, "threshold_shift_V": -0.684, "largest_force_left_eV_per_angstrom": 0.12, "dopants": {"Pb": {"effective_coordination_number": 3.05, "oxygen_bond_angstrom": 2.27, "share_of_its_oxygens_on_Si": 0.33, "share_of_its_oxygens_on_Hf": 0.58}, "Sr": {"effective_coordination_number": 5.29, "oxygen_bond_angstrom": 2.523, "share_of_its_oxygens_on_Si": 0.39, "share_of_its_oxygens_on_Hf": 0.56}}, "Si_O_Si_bridges": 45, "oxygens_on_one_Si": 6, "O_O_bonds": 0}, "structure_from_the_learned_potentials": {"cell_angstrom": [10.5, 10.5, 30.0], "elements": "O O O Si O O Si O O Si Si Si O O Si Si O Si O Si O Si Si Si O O Si O Si O O O Si Si O O Si O O Si O O Si O O O O O O O O O O Si O Si Si O O Si O O O O O O O O Si O O O O Hf Hf O O O O O O O O Hf Hf O O Hf O O O Hf O O O O Hf Hf O O O O Hf O Hf O O O Hf O Hf Hf O O O O O Hf Hf Hf O O O Hf Hf O O Hf O Hf O O O Hf O Hf O O O O Hf O Hf O O O O Pb Sr O Sr Pb O Sr O Sr Pb O Pb O", "tags": "0110111100111100010000100000110111010111101111010000110011100111100010102121122122212112121111111122221112222122121112211221221112222211211222111111111111111111", "positions_angstrom": [[9.99, 1.163, 5.627], [6.814, 1.266, 11.079], [3.943, 8.195, 13.146], [6.334, 0.602, 7.417], [10.121, 8.198, 9.585], [7.878, 5.203, 12.702], [7.382, 2.818, 14.71], [0.446, 9.314, 11.653], [8.33, 4.993, 8.12], [7.31, 4.896, 9.384], [0.099, 1.836, 9.58], [4.191, 8.513, 10.047], [8.319, 9.664, 10.953], [0.367, 2.958, 10.724], [10.016, 8.405, 8.008], [2.273, 7.023, 7.237], [2.165, 5.665, 6.339], [7.627, 6.508, 11.852], [5.89, 4.426, 8.703], [10.462, 2.546, 6.416], [2.137, 4.033, 8.408], [7.879, 7.685, 6.194], [4.005, 4.167, 11.828], [8.198, 4.75, 6.503], [9.816, 9.944, 7.507], [5.176, 10.099, 6.865], [4.969, 8.501, 7.087], [7.59, 0.715, 6.398], [6.838, 2.817, 11.64], [7.319, 6.253, 10.259], [8.616, 7.689, 7.631], [5.299, 3.232, 11.892], [1.091, 4.008, 11.745], [9.609, 8.646, 11.034], [2.608, 6.528, 8.762], [7.576, 3.686, 10.472], [9.007, 10.452, 6.182], [2.594, 3.444, 12.232], [3.808, 4.593, 10.285], [7.794, 0.456, 10.097], [2.709, 10.433, 12.186], [3.49, 7.952, 6.642], [4.723, 6.995, 12.359], [8.967, 7.481, 11.958], [9.107, 1.3, 9.835], [5.062, 0.026, 13.641], [8.546, 9.016, 5.43], [0.384, 4.306, 13.152], [6.987, 0.029, 8.782], [0.841, 7.789, 7.286], [8.214, 6.169, 5.66], [1.482, 3.083, 6.056], [4.262, 7.099, 10.816], [4.184, 9.778, 12.581], [6.249, 7.796, 6.349], [5.566, 3.624, 7.304], [2.48, 5.138, 9.56], [3.367, 2.536, 15.515], [1.197, 0.681, 9.935], [2.477, 4.132, 6.824], [10.492, 2.224, 7.999], [7.543, 2.52, 13.065], [4.903, 9.565, 11.09], [2.645, 9.054, 9.944], [4.263, 5.492, 12.772], [5.664, 2.043, 7.617], [4.088, 3.887, 6.676], [4.992, 8.235, 8.676], [1.747, 10.014, 10.927], [6.736, 4.058, 6.256], [1.366, 5.283, 10.743], [9.41, 3.754, 6.073], [3.548, 0.385, 22.556], [6.267, 2.022, 19.185], [2.136, 5.642, 23.041], [7.133, 1.362, 15.375], [5.31, 7.727, 19.325], [8.757, 2.143, 24.521], [8.759, 9.139, 24.522], [2.359, 5.624, 20.89], [1.021, 0.392, 22.756], [6.272, 3.893, 22.756], [0.699, 9.143, 24.568], [6.484, 5.752, 19.175], [10.052, 0.391, 24.148], [5.282, 2.572, 17.585], [0.086, 6.869, 19.523], [2.137, 9.142, 23.041], [0.817, 5.867, 16.674], [8.758, 5.643, 24.523], [4.792, 2.33, 20.515], [8.855, 3.719, 20.41], [10.065, 1.809, 20.029], [7.477, 9.161, 20.932], [9.044, 9.247, 18.882], [2.278, 2.233, 20.901], [3.691, 7.238, 20.403], [1.232, 5.608, 18.543], [8.8, 7.386, 22.564], [3.507, 9.139, 24.514], [8.8, 0.387, 22.565], [0.698, 2.143, 24.569], [4.581, 3.893, 16.183], [9.788, 0.453, 14.388], [8.929, 0.197, 20.443], [6.273, 0.394, 22.756], [3.547, 3.889, 22.558], [1.019, 3.892, 22.753], [4.8, 7.392, 24.143], [7.97, 5.613, 20.863], [7.388, 9.143, 23.049], [2.135, 2.143, 23.041], [7.362, 3.847, 19.042], [5.946, 2.142, 24.569], [4.914, 5.405, 20.42], [2.697, 7.102, 18.651], [10.445, 4.147, 19.244], [4.8, 0.391, 24.141], [10.052, 3.891, 24.147], [3.58, 0.527, 20.37], [0.435, 1.91, 17.058], [1.022, 7.391, 22.755], [6.273, 7.393, 22.758], [3.512, 3.908, 20.483], [4.8, 3.891, 24.142], [5.947, 5.641, 24.57], [6.273, 9.155, 16.866], [6.824, 9.172, 18.715], [5.191, 0.079, 19.28], [7.387, 2.143, 23.048], [3.505, 2.14, 24.511], [3.507, 5.643, 24.513], [0.7, 5.641, 24.568], [10.052, 7.391, 24.147], [10.251, 9.251, 20.982], [9.033, 7.657, 20.404], [3.549, 7.387, 22.556], [2.53, 3.895, 18.675], [7.644, 2.101, 20.952], [8.797, 3.89, 22.565], [7.388, 5.642, 23.05], [5.947, 9.144, 24.569], [1.104, 2.316, 18.817], [3.546, 5.559, 15.679], [7.728, 7.229, 18.823], [7.621, 0.652, 18.789], [2.301, 0.64, 18.851], [9.181, 5.404, 14.463], [4.891, 0.591, 16.059], [6.119, 3.792, 14.947], [1.002, 2.202, 14.69], [9.158, 0.456, 16.434], [2.846, 9.104, 20.77], [7.604, 10.432, 13.409], [6.326, 7.3, 12.486], [1.051, 9.043, 18.886], [4.47, 7.404, 16.896], [8.802, 3.426, 15.182], [1.798, 6.307, 14.771], [5.53, 5.523, 17.448]]}, "structure_after_r2SCAN": {"cell_angstrom": [10.5, 10.5, 30.0], "elements": "O O O Si O O Si O O Si Si Si O O Si Si O Si O Si O Si Si Si O O Si O Si O O O Si Si O O Si O O Si O O Si O O O O O O O O O O Si O Si Si O O Si O O O O O O O O Si O O O O Hf Hf O O O O O O O O Hf Hf O O Hf O O O Hf O O O O Hf Hf O O O O Hf O Hf O O O Hf O Hf Hf O O O O O Hf Hf Hf O O O Hf Hf O O Hf O Hf O O O Hf O Hf O O O O Hf O Hf O O O O Pb Sr O Sr Pb O Sr O Sr Pb O Pb O", "tags": "0110111100111100010000100000110111010111101111010000110011100111100010102121122122212112121111111122221112222122121112211221221112222211211222111111111111111111", "positions_angstrom": [[9.99, 1.163, 5.627], [6.812, 1.275, 11.067], [3.962, 8.228, 13.129], [6.334, 0.602, 7.417], [10.124, 8.191, 9.579], [7.871, 5.22, 12.691], [7.394, 2.82, 14.69], [0.461, 9.317, 11.631], [8.33, 4.993, 8.12], [7.31, 4.896, 9.384], [0.093, 1.863, 9.591], [4.183, 8.529, 10.036], [8.334, 9.672, 10.932], [0.354, 2.988, 10.737], [10.016, 8.405, 8.008], [2.273, 7.023, 7.237], [2.165, 5.665, 6.339], [7.628, 6.518, 11.839], [5.89, 4.426, 8.703], [10.462, 2.546, 6.416], [2.137, 4.033, 8.408], [7.879, 7.685, 6.194], [4.01, 4.18, 11.82], [8.198, 4.75, 6.503], [9.816, 9.944, 7.507], [5.176, 10.099, 6.865], [4.969, 8.501, 7.087], [7.59, 0.715, 6.398], [6.837, 2.825, 11.635], [7.316, 6.258, 10.246], [8.616, 7.689, 7.631], [5.294, 3.232, 11.877], [1.08, 4.053, 11.751], [9.618, 8.653, 11.027], [2.608, 6.528, 8.762], [7.578, 3.687, 10.463], [9.007, 10.452, 6.182], [2.584, 3.485, 12.225], [3.81, 4.602, 10.275], [7.797, 0.466, 10.093], [2.72, 10.447, 12.157], [3.49, 7.952, 6.642], [4.728, 7.018, 12.342], [8.972, 7.488, 11.94], [9.101, 1.325, 9.826], [5.078, 0.079, 13.584], [8.546, 9.016, 5.43], [0.382, 4.41, 13.148], [6.987, 0.029, 8.782], [0.841, 7.789, 7.286], [8.214, 6.169, 5.66], [1.482, 3.083, 6.056], [4.236, 7.121, 10.811], [4.196, 9.806, 12.548], [6.249, 7.796, 6.349], [5.566, 3.624, 7.304], [2.48, 5.141, 9.558], [3.329, 2.534, 15.412], [1.195, 0.71, 9.934], [2.477, 4.132, 6.824], [10.492, 2.224, 7.999], [7.558, 2.528, 13.046], [4.91, 9.581, 11.06], [2.645, 9.083, 9.908], [4.287, 5.51, 12.748], [5.664, 2.043, 7.617], [4.088, 3.887, 6.676], [4.992, 8.235, 8.676], [1.752, 10.033, 10.908], [6.736, 4.058, 6.256], [1.361, 5.307, 10.728], [9.41, 3.754, 6.073], [3.508, 0.367, 22.39], [6.242, 2.011, 19.04], [2.095, 5.624, 22.874], [7.158, 1.362, 15.352], [5.256, 7.716, 19.172], [8.716, 2.125, 24.354], [8.718, 9.121, 24.355], [2.31, 5.602, 20.711], [0.98, 0.374, 22.589], [6.231, 3.875, 22.59], [0.658, 9.125, 24.401], [6.442, 5.734, 19.024], [10.012, 0.373, 23.982], [5.232, 2.594, 17.471], [0.026, 6.856, 19.31], [2.096, 9.124, 22.875], [0.771, 5.735, 16.49], [8.717, 5.625, 24.357], [4.758, 2.31, 20.359], [8.815, 3.699, 20.254], [10.027, 1.799, 19.917], [7.43, 9.147, 20.767], [8.996, 9.218, 18.737], [2.238, 2.216, 20.728], [3.644, 7.215, 20.243], [1.196, 5.579, 18.382], [8.759, 7.368, 22.397], [3.466, 9.122, 24.348], [8.76, 0.369, 22.398], [0.658, 2.125, 24.402], [4.524, 3.906, 16.066], [9.801, 0.505, 14.256], [8.885, 0.177, 20.285], [6.232, 0.376, 22.589], [3.506, 3.871, 22.391], [0.978, 3.874, 22.586], [4.759, 7.374, 23.976], [7.926, 5.602, 20.696], [7.348, 9.125, 22.882], [2.094, 2.125, 22.874], [7.334, 3.838, 18.882], [5.906, 2.124, 24.403], [4.872, 5.391, 20.267], [2.647, 7.078, 18.478], [10.428, 4.13, 19.124], [4.759, 0.373, 23.975], [10.012, 3.873, 23.98], [3.553, 0.507, 20.207], [0.345, 1.842, 16.991], [0.981, 7.373, 22.588], [6.233, 7.375, 22.591], [3.483, 3.891, 20.324], [4.759, 3.874, 23.975], [5.906, 5.624, 24.403], [6.227, 9.11, 16.71], [6.781, 9.151, 18.556], [5.161, 0.068, 19.111], [7.346, 2.125, 22.881], [3.464, 2.122, 24.345], [3.466, 5.625, 24.346], [0.659, 5.623, 24.401], [10.012, 7.373, 23.98], [10.213, 9.228, 20.812], [8.992, 7.631, 20.238], [3.508, 7.37, 22.39], [2.5, 3.871, 18.512], [7.599, 2.082, 20.781], [8.757, 3.872, 22.398], [7.347, 5.625, 22.883], [5.906, 9.126, 24.402], [1.07, 2.298, 18.72], [3.483, 5.544, 15.507], [7.672, 7.212, 18.651], [7.587, 0.634, 18.606], [2.287, 0.625, 18.686], [9.07, 5.483, 14.542], [4.858, 0.608, 15.993], [6.117, 3.784, 14.891], [0.907, 2.316, 14.678], [9.184, 0.364, 16.318], [2.808, 9.087, 20.596], [7.605, 10.45, 13.374], [6.331, 7.328, 12.452], [1.006, 9.034, 18.739], [4.412, 7.414, 16.74], [8.804, 3.455, 15.159], [1.752, 6.324, 14.609], [5.44, 5.524, 17.32]]}, "run_times": ["melt and quench of 2 cells with the learned potential PET-MAD, 64 runs (160 atoms): 3,573 to 6,079 s each on 4 vCPUs (AMD EPYC, Intel Xeon).", "r²SCAN relaxation, 128 runs (160 atoms): 104 to 586 s each on 16 vCPUs (AMD EPYC, Intel Xeon).", "HSE06 single point, 4 runs (160 atoms): 405 to 635 s each on 16 vCPUs (AMD EPYC)."]}